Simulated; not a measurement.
{"formula": "Sc3Al3C2O5", "space_group": "P6_3/mmc", "property": "dielectric response", "method": {"name": "r²SCAN perturbation theory, at 0 K", "program": "dft", "known_error": "In our tests against measurements, in r²SCAN, electronic permittivities over 5, in transition metals' compounds, were typically 16% too high (12 crystals), and static ones under 20 in those compounds were 13% off (10, mostly measured at room temperature)."}, "notes": ["In our tests on crystals that have gaps under 1.5 eV and no Pb or Bi, the electronic permittivity was up to 40% off.", "The indices and the reflectance, at normal incidence, hold well below the gap and above the vibrations, and the polarisability is by Clausius and Mossotti's relation. A single permittivity is a mean over directions, and the single index and the reflectance follow from the mean electronic permittivity. The principal indices are listed lowest first, and the birefringence is their spread.", "Tensors have x along a and y in the plane of a and b, and a Born tensor is that of the atom at its site's listed position, with a row for each direction of the field. An element's sites are numbered in the structure's order.", "The listed frequencies are harmonic, at Γ and transverse, with each degenerate set given once. Stability away from Γ wasn't calculated."], "caution": "Some of these results are doubtful; see the notes after them.", "values": {"static_permittivity": 19.6, "electronic_permittivity": 6.19, "ionic_permittivity": 13.4, "refractive_index": 2.49, "principal_refractive_indices": [2.255, 2.597, 2.597], "birefringence": 0.342, "reflectance_below_the_gap": 0.182, "electronic_polarisability_Å3_per_formula_unit": 21.9, "static_permittivity_tensor": [[19.3, 0, 0], [0, 19.3, 0], [0, 0, 20.1]], "electronic_permittivity_tensor": [[6.74, 0, 0], [0, 6.74, 0], [0, 0, 5.09]], "born_charges_e": [{"site": "Sc1", "mean": 3.29, "tensor": [[4.11, 0, 0], [0, 4.11, 0], [0, 0, 1.66]]}, {"site": "Sc2", "mean": 4.19, "tensor": [[4.15, 0, 0], [0, 4.15, 0], [0, 0, 4.27]]}, {"site": "Al1", "mean": 3.43, "tensor": [[2.7, 0, 0], [0, 2.7, 0], [0, 0, 4.89]]}, {"site": "Al2", "mean": 2.23, "tensor": [[2.39, 0, 0], [0, 2.39, 0], [0, 0, 1.91]]}, {"site": "C", "mean": -3.34, "tensor": [[-4.07, 0, 0], [0, -4.07, 0], [0, 0, -1.87]]}, {"site": "O1", "mean": -2.37, "tensor": [[-2.08, 0, 0], [0, -2.08, 0], [0, 0, -2.93]]}, {"site": "O2", "mean": -2.68, "tensor": [[-2.4, 0, 0], [0, -2.4, 0], [0, 0, -3.23]]}, {"site": "O3", "mean": -2.58, "tensor": [[-2.42, 0, 0], [0, -2.42, 0], [0, 0, -2.89]]}], "infrared_active_frequencies_cm-1": [108, 188, 204, 241, 244, 365, 416, 438, 558, 575, 602, 618, 660, 783], "permittivity_that_each_adds": [0.06, 0.0, 0.23, 2.45, 3.42, 3.23, 0.73, 0.29, 0.57, 0.22, 0.2, 1.9, 0.08, 0.02], "other_optical_frequencies_cm-1": [60, 62, 98, 100, 118, 137, 196, 199, 214, 216, 241, 260, 290, 360, 360, 365, 374, 382, 434, 434, 439, 464, 575, 588, 618, 646, 647, 648, 648, 648, 708, 708, 760, 761, 762, 813], "highest_polar_longitudinal_frequency_cm-1": 813}, "structure": {"cell": {"a": 3.253, "c": 31.527}, "sites": [["Sc", "2a", 0, 0, 0], ["Sc", "4f", "1/3", "2/3", 0.1596], ["Al", "2b", 0, 0, 0.25], ["Al", "4f", "1/3", "2/3", 0.5692], ["C", "4f", "1/3", "2/3", 0.0464], ["O", "2c", "1/3", "2/3", 0.25], ["O", "4e", 0, 0, 0.1912], ["O", "4f", "1/3", "2/3", 0.6277]], "relaxed_in": "r²SCAN", "starting_structure": "a calculated one from the Materials Project"}, "ground_state": {"method": "r²SCAN", "program": "dft", "energy_above_hull_meV_per_atom": 20, "magnetic_order": "none"}, "notes_on_the_results": {"notes": ["The k-mesh may be coarse for the vibrations. It wasn't refined further, since a small error in their forces would change the static permittivity by under 4%.", "The least direct gap is only 1.37 eV in r²SCAN, whose gaps are usually too narrow, so the electronic permittivity and the figures that grow with it may be too large. In our tests r²SCAN's ε∞ was 7% above measurement in GaAs, but 29% in Cu₂O, whose band edge has d states.", "Of the 13.4 that the ions add to the mean permittivity, 3.42 comes from the vibration at 244 cm⁻¹ (kinetic energy 48% Sc and 41% O), 3.23 from that at 365 cm⁻¹ (74% O and 19% Sc) and 2.45 from that at 241 cm⁻¹ (54% Sc, 35% Al and 10% C). The lowest vibration that adds 0.1 or more is at 204 cm⁻¹ (45% Al, 33% Sc and 22% O), and adds 0.23. The polar vibrations' mean frequency, weighted by what each adds and taken over inverse squares, is 305 cm⁻¹.", "The lowest optical vibration's kinetic energy is 45% Sc, 37% O and 18% Al, and the highest one's 60% O and 36% Al.", "The structure's symmetry forbids piezoelectricity.", "The remaining notes are on the crystal's structure and ground state.", "At its size, the gap in r²SCAN is typically 20 to 40% too narrow, by our tests, and can be under half the real one."]}, "run_times": {"this_property": ["r²SCAN DFPT Γ-point phonons, permittivity and Born charges with their ground state (26 atoms, 100 k-points, 392-point k-mesh for the density and further k-points of its own for the field's response): 3.3 min on 16 vCPUs (Intel Xeon)."]}}